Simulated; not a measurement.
{"formula": "La2HfO5", "space_group": "Pnma", "property": "electric field gradients and quadrupole couplings", "method": {"name": "r²SCAN", "program": "dft", "known_error": "In our tests on 74 crystals, 83 quadrupole couplings of various elements lay typically 10% from the measured ones, and within 25% four times in five, though small ones can be far off."}, "notes": ["The gradients are for atoms at rest. Vzz is the tensor's principal value of largest size. A coupling is the size of eQVzz/h, for the isotope's tabulated quadrupole moment Q (Stone, IAEA, INDC(NDS)-0833, 2021). A site's number counts its element's sites in the structure's order.", "Spin–orbit coupling is left out, which can move the gradients at and beside Hf. In our tests it moved some heavy elements' by next to nothing, and Bi's in Bi₂Se₃ by over half.", "The remaining notes are on the crystal's structure and ground state.", "The gap in r²SCAN is typically 20 to 30% too narrow, by our tests."], "caution": "Some of these results are doubtful; see the notes after them.", "structure": {"cell": {"a": 11.179, "b": 3.945, "c": 11.897}, "sites": [["La", "4c", 0.1101, 0.25, 0.2212], ["La", "4c", 0.1324, 0.25, 0.5629], ["Hf", "4c", 0.179, 0.25, 0.8821], ["O", "4c", 0.0118, 0.25, 0.8403], ["O", "4c", 0.2304, 0.25, 0.046], ["O", "4c", 0.2642, 0.25, 0.3857], ["O", "4c", 0.2632, 0.25, 0.7327], ["O", "4c", 0.4966, 0.25, 0.1023]], "relaxed_in": "r²SCAN", "starting_structure": "a calculated one from the Materials Project"}, "values": {"sites": {"La1": {"Vzz_1e21_V_per_m2": 11.7, "asymmetry": 0.34, "Vzz_axis": "towards a neighbouring O", "isotope": "139La", "quadrupole_coupling_size_MHz": 58.1, "highest_NQR_line_MHz": 12.3}, "La2": {"Vzz_1e21_V_per_m2": 14.1, "asymmetry": 0.04, "Vzz_axis": "towards a neighbouring O", "isotope": "139La", "quadrupole_coupling_size_MHz": 70.1, "highest_NQR_line_MHz": 15.0}, "Hf": {"Vzz_1e21_V_per_m2": -20.5, "asymmetry": 0.79, "isotope": "177Hf", "quadrupole_coupling_size_MHz": 1667, "highest_NQR_line_MHz": 333}, "O1": {"Vzz_1e21_V_per_m2": -1.62, "asymmetry": 0.46, "isotope": "17O", "quadrupole_coupling_size_MHz": 1.0, "highest_NQR_line_MHz": 0.29}, "O2": {"Vzz_1e21_V_per_m2": 1.56, "asymmetry": 0.81, "isotope": "17O", "quadrupole_coupling_size_MHz": 0.964, "highest_NQR_line_MHz": 0.263}, "O3": {"Vzz_1e21_V_per_m2": -2.29, "asymmetry": 0.05, "isotope": "17O", "quadrupole_coupling_size_MHz": 1.42, "highest_NQR_line_MHz": 0.425}, "O4": {"Vzz_1e21_V_per_m2": 1.77, "asymmetry": 0.55, "isotope": "17O", "quadrupole_coupling_size_MHz": 1.09, "highest_NQR_line_MHz": 0.312}, "O5": {"Vzz_1e21_V_per_m2": 0.9, "asymmetry": 0.65, "isotope": "17O", "quadrupole_coupling_size_MHz": 0.557, "highest_NQR_line_MHz": 0.156}}}, "ground_state": {"method": "r²SCAN", "program": "dft", "energy_above_hull_meV_per_atom": 30, "magnetic_order": "none"}, "notes_on_the_results": {"notes": ["Where the asymmetry is near 1, Vzz's sign and axis say little."]}, "run_times": {"this_property": ["r²SCAN single point with electric field gradients (32 atoms, 84 k-points): 15 s on 16 vCPUs (AMD EPYC)."]}}